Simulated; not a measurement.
{"formula": "BaEuI4", "space_group": "C2/c", "property": "refractive index and optical absorption", "method": {"name": "r²SCAN+rVV10 by independent particles, moved to HSE06's gap, without excitons, local fields, phonons or spin–orbit coupling", "program": "dft", "known_error": "We have no test on magnets, and in our tests on 54 other crystals with direct gaps over 1.2 eV, it missed the refractive index measured below the gap by 3% on average."}, "notes": ["Spin–orbit coupling, which is left out, narrows the band gap by an estimated 0.27 eV, and may move the onsets by as much.", "The onsets share the error of HSE06's gap. In our tests on three rock-salt chalcogenides of divalent europium, HSE06's gap was 1 to 1.5 eV narrower than the measured one, and we have no test on its other compounds.", "Coordinates of k are in the reciprocal axes of the conventional cell.", "The remaining notes are on the crystal's structure and ground state.", "r²SCAN can make the volume of a compound of divalent Eu 5% too small.", "r²SCAN puts europium's filled 4f states too high, so the real gap may be much wider than r²SCAN's.", "With spin–orbit coupling a gap in r²SCAN+rVV10 is usually too narrow, so it needn't be nearer the real one than the gap without.", "r²SCAN+rVV10 can choose the wrong magnetic order, or give one to a crystal that really has none."], "caution": "Some of these results are doubtful; see the notes after them.", "structure": {"cell": {"a": 10.282, "b": 16.563, "c": 8.068, "beta": 127.99}, "sites": [["Ba", "4e", 0, 0.1354, 0.25], ["Eu", "4e", 0, 0.5759, 0.25], ["I", "8f", 0.1428, 0.2847, 0.6359], ["I", "8f", 0.2336, 0.0343, 0.7529]], "relaxed_in": "r²SCAN+rVV10", "starting_structure": "a calculated one from the Alexandria database"}, "values": {"refractive_index_at_long_wavelengths": 1.85, "electronic_permittivity": 3.42, "refractive_index_at_589_nm": 1.89, "refractive_index_at_589_nm_by_polarisation": {"at 63° from a": 1.88, "along b": 1.89, "at 25° from c": 1.9}, "birefringence_at_long_wavelengths": 0.018, "birefringence_at_589_nm": 0.022, "abbe_number": 28, "onset_of_direct_absorption_at_1_per_μm_eV": 3.75, "onset_above_band_gap_eV": 0.06, "onset_of_direct_absorption_at_10_per_μm_eV": 3.86, "direct_absorption_at_589_nm_per_μm": 0, "efficiency_of_an_ideal_solar_cell_0.5_μm_thick_by_direct_absorption_percent": 0.4}, "ground_state": {"method": "r²SCAN+rVV10", "program": "dft", "energy_above_hull_meV_per_atom": 37, "magnetic_order": "ferromagnetic", "kind_of_order_is_decided_in_this_method": false}, "notes_on_the_results": {"notes": ["Every transition is moved up by 2.14 eV, which makes the least direct gap 3.74 eV, as in HSE06. The band gap in HSE06 is 3.69 eV, and without phonons nothing is absorbed between the two.", "The transition across r²SCAN+rVV10's least direct gap, at a point near k = (0.2, 1, 0.17), is weak: its Kane energy 2|p|²/m is 0.15 eV, as a mean over polarisations. That is summed over the 14 transitions within about 0.03 eV of the lowest. No transition at that point up to 3.0 eV higher has a mean Kane energy of 1 eV.", "The polarisations' onsets lie close together: their spread, from where one reaches 1 per μm to where all do, is 0.05 eV.", "Up to 11 eV, the mean ε₂, smoothed by 0.1 eV, has peaks of 0.76 at 3.9 eV and 7.3 at 8.3 eV.", "The shift exceeds the gap that it corrects, so the strength of the absorption near the edge is uncertain. Where that absorption is strong, the index is uncertain too, even at long wavelengths. In a magnet one shift for all transitions is crude, and those within an ion's own shell, which colour many such crystals, are missing. If p, d or f levels of I form a band edge, spin–orbit coupling mixes them, which can brighten a weak or forbidden transition, though not one that parity forbids. r²SCAN+rVV10 misplaces the f levels of Eu, so the transitions from or to them are unreliable.", "The remaining notes are on the crystal's structure and ground state.", "Another structure of this formula, one built by analogy in space group C2/c too but with its atoms arranged differently, lies 10 meV per atom below the crystal.", "The magnetic order is undecided, since the lowest states are too close to rank with confidence.", "The gap depends on the order: in r²SCAN+rVV10 and on the same k-points, another state, with opposed spins and no net moment, has a gap that is 0.06 eV wider."]}, "run_times": {"this_property": ["HSE06 single point with band energies (12 atoms, 16 k-points, bands at 3 k-points, spin-polarised): 80 s on 16 vCPUs (Intel Xeon).", "r²SCAN+rVV10 single point with independent-particle optics (12 atoms, 96 k-points, 48-point k-mesh for the optics, 225 bands, k·p interpolation between the k-points, spin-polarised): 2.7 min on 16 vCPUs (Intel Xeon).", "r²SCAN+rVV10 single point with independent-particle optics (12 atoms, 96 k-points, 1 k-point for the optics, 62 empty bands, spin-polarised): 2.4 min on 16 vCPUs (Intel Xeon).", "Together these used 1.7 vCPU-hours."]}}